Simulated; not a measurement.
{"formula": "CaIn2GaSn", "space_group": "Cmcm", "property": "orbital make-up of the electronic states", "method": {"name": "r²SCAN, with Löwdin's projections of the states", "program": "our DFT code", "known_error": "In our tests on 61 crystals, our DFT code and VASP agreed within 0.05 eV on a centre and 1 point on a share nine times in ten, but another choice of orbitals often changes a share by 10 to 60% of itself, and typically moves a centre by 0.1 eV, or by 0.3 for an early metal's d and 0.7 for a metal's p."}, "notes": ["Our DFT code projects the states on free atoms' orbitals, made orthogonal by Löwdin's method, and our own script averages over energy, so counts and shares are approximate.", "A shell's centre is the mean energy of the middle 80% of its filled states, over all its element's atoms, and its marks are the means around their 10% and 90% points. Its count includes its share of the bonds, so a formally empty shell has one too.", "Energies are from the Fermi level, and states are counted down to −17 eV. A shell may have gaps between its marks, so its centre is a mean and needn't be a level. Weight in a distant band can pull a mark far out, and the centre too.", "Densities of states are of both spins, and are converged to about 5%, except beside narrow peaks and in dips. Those at the Fermi level are averaged over about 0.1 eV, so beside a steep edge they take in its tail.", "The rest of the states lies in shells that aren't named, such as most elements' outer s, or in no orbital, as between the atoms. Most metals' empty p shells aren't projected on, so their neighbours' counts and shares take in part of that weight.", "The empty d shell of Ca is projected on for the shares, and not for the counts.", "The d shell of Ca is wide enough to take in part of the neighbours' states, so its weight at the Fermi level can be too high.", "These states are calculated without spin–orbit coupling, which would split In 5p and Sn 5p.", "The remaining notes are on the crystal's structure and ground state.", "r²SCAN puts grey tin, the reference for Sn, about 0.1 eV per atom too far below white tin, the metal (against the real difference in Mehl et al., arXiv:2010.07168). So a metal's formation energy can be about 0.1 eV too high for each Sn atom, as our fit to measured intermetallics also finds, with a wide scatter. That changes its energy above the hull only where elemental Sn is a competing phase."], "values": {"filled_shells": {"In 5s": {"electrons_per_atom": 1.2, "centre_eV": -5.26, "lower_mark_eV": -8.7, "upper_mark_eV": -1.5}, "In 5p": {"electrons_per_atom": 2.1, "centre_eV": -3.23, "lower_mark_eV": -7.8, "upper_mark_eV": -0.5}, "Ga 4s": {"electrons_per_atom": 1.6, "centre_eV": -5.09, "lower_mark_eV": -8.3, "upper_mark_eV": -1.1}, "Ga 4p": {"electrons_per_atom": 1.9, "centre_eV": -2.99, "lower_mark_eV": -7.8, "upper_mark_eV": -0.6}, "Sn 5s": {"electrons_per_atom": 1.6, "centre_eV": -6.85, "lower_mark_eV": -9.4, "upper_mark_eV": -2.3}, "Sn 5p": {"electrons_per_atom": 2.8, "centre_eV": -2.58, "lower_mark_eV": -6.7, "upper_mark_eV": -0.5}}, "states_at_the_fermi_level_per_eV_per_atom": 0.4, "mean_states_per_eV_per_atom_in_ranges_from_the_fermi_level": {"−1.5 to 0 eV": 0.46, "−0.3 to 0 eV": 0.42, "0 to 0.3 eV": 0.39, "0 to 1.5 eV": 0.43}, "shares_at_the_fermi_level_percent": {"In 5p": 34, "Sn 5p": 19, "Ca 3d": 16, "Ga 4p": 13, "In 5s": 6, "Ga 4s": 6, "Sn 5s": 3, "the rest": 4}, "states_at_the_fermi_level_per_eV_per_atom_of_its_element": {"Ca 3d": 0.32, "In 5s": 0.064, "In 5p": 0.34, "Ga 4s": 0.13, "Ga 4p": 0.25, "Sn 5s": 0.059, "Sn 5p": 0.38}}, "structure": {"cell": {"a": 4.885, "b": 15.868, "c": 6.39}, "sites": [["Ca", "4c", 0, 0.4032, 0.25], ["In", "8f", 0, 0.1979, 0.0069], ["Ga", "4c", 0, 0.6088, 0.25], ["Sn", "4a", 0, 0, 0]], "relaxed_in": "r²SCAN", "starting_structure": "a calculated one from the Alexandria database"}, "ground_state": {"method": "r²SCAN", "program": "our DFT code", "energy_above_hull_meV_per_atom": 106, "magnetic_order": "none"}, "notes_on_the_results": {"notes": ["Within 1.5 eV of the Fermi level the density of states, per eV and atom and averaged over about 0.1 eV, is highest (0.53) at −1.10 eV. Within 1.5 eV of the Fermi level it is lowest (0.34) at +0.30 eV."]}, "run_times": {"this_property": ["Our DFT code, r²SCAN single point with density of states, 2 runs (10 atoms, 384 k-points, 2,156-point k-mesh for the density of states): 30 to 73 s each on 16 vCPUs.", "Of these, the runs added for the analysis of the shells (methods run: r²SCAN) used 19 vCPU-minutes.", "Of these, the runs added for the analysis of the Fermi level (methods run: r²SCAN) used 8.0 vCPU-minutes.", "A calculation may also rest on runs that weren't added for it."]}}